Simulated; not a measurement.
{"formula": "GaAlN2", "space_group": "P-4m2", "property": "point defect", "of": {"defect": "N on Ga's site"}, "method": {"name": "HSE06 supercell at one k-point, with the atoms held where r²SCAN left them after a search in PBEsol, and corrected for its size", "program": "VASP 6.6.1, with our DFT code for the band gap and the permittivities, and pydefect 0.10.1 for the correction"}, "notes": ["Charges from +2 to −2 were calculated, in a supercell of 72 atoms whose images lie 9.9 Å apart. There, at one mean-value k-point, away from Γ, VASP relaxed 17 defect structures with PBEsol, and then, with r²SCAN, the best at each charge that the defect held. A relaxation stops, often at its first step in the second functional, once it is predicted to gain under 4 meV more in the first or 8 meV in the second, and that gain is counted. One that runs out of steps may have up to 50 meV left. The size correction (after Kumagai and Oba) uses a static permittivity of 8.8 to 8.9 by axis.", "Only the nearest neighbours are listed, so longer bonds may be left out.", "The remaining notes are on the crystal's structure and ground state.", "The gap in r²SCAN is typically 20 to 30% too narrow, by our tests."], "caution": "Some of these results are doubtful; see the notes after them.", "structure": {"cell": {"a": 3.139, "c": 4.423}, "sites": [["Ga", "1a", 0, 0, 0], ["Al", "1c", 0.5, 0.5, 0.5], ["N", "2g", 0, 0.5, 0.2609]], "relaxed_in": "r²SCAN", "starting_structure": "a calculated one from the Open Quantum Materials Database"}, "values": {"host_band_gap_eV": 4.17, "stable_charges": [2, 1, 0, -1, -2], "transition_levels": [{"charges": "+2/+1", "above_valence_band_eV": 1.11, "below_conduction_band_eV": 3.05}, {"charges": "+1/0", "above_valence_band_eV": 2.07, "below_conduction_band_eV": 2.09}, {"charges": "0/-1", "above_valence_band_eV": 2.51, "below_conduction_band_eV": 1.66}, {"charges": "-1/-2", "above_valence_band_eV": 3.84, "below_conduction_band_eV": 0.33}]}, "ground_state": {"method": "r²SCAN", "program": "our DFT code", "energy_above_hull_meV_per_atom": 16, "magnetic_order": "none"}, "notes_on_the_results": {"notes": ["VASP then ran HSE06 on five of the defect's structures and on the perfect cell, with the atoms held. Those are the states that were stable in r²SCAN or might become so, and the hybrid hasn't tested any other charge. The valence-band top is the perfect cell's highest level, moved by r²SCAN's step from its k-point to the true top, and the gap of 4.2 eV is HSE06's by our DFT code.", "As the Fermi level rises through the gap, the defect's charge goes from +2 to +1, then 0, then −1, then −2. (+2/+1) lies 1.11 eV above the valence-band top and 3.05 eV below the conduction-band bottom. (+1/0) lies 2.07 eV above the valence-band top and 2.09 eV below the conduction-band bottom. (0/−1) lies 2.51 eV above the valence-band top and 1.66 eV below the conduction-band bottom. (−1/−2) lies 3.84 eV above the valence-band top and 0.33 eV below the conduction-band bottom.", "Counting from the valence-band top, the study from r²SCAN's energies, in the same gap, has (+2/+1) at 1.00 eV; (+1/0) at 2.15 eV; (0/−1) at 2.37 eV; (−1/−2) at 3.93 eV.", "At a charge of +2, it has 4 N at 1.54 to 1.58 Å, where Ga had 4 N at 1.95 Å. At a charge of +1, with one unpaired electron and 82% of the atoms' spin on two N, it has 3 N at 1.50 Å, where Ga had 4 N at 1.95 Å (of which 1 N is now 2.40 Å away), and lies 0.3 Å off the site. At a charge of 0, it has 3 N at 1.54 to 1.57 Å, where Ga had 4 N at 1.95 Å (of which 1 N is now 2.99 Å away), and lies 0.9 Å off the site. At a charge of −1, with one unpaired electron and 63% of the atoms' spin on one N, it has 2 N at 1.49 Å, where Ga had 4 N at 1.95 Å (of which 2 N are now 2.44 to 3.06 Å away), and lies 1.0 Å off the site. At a charge of −2, it has 2 N at 1.53 Å, where Ga had 4 N at 1.95 Å (of which 2 N are now 2.61 to 3.11 Å away), and lies 1.1 Å off the site.", "HSE06 often makes so wide a gap too narrow, by a few tenths of an eV or, in the widest, by over 2 eV, so levels may lie further from one edge or both than is given, and one just inside the true gap may be missed.", "The remaining notes are on the crystal's structure and ground state.", "Another structure of this formula, one from the Materials Project in space group P3m1, lies 8 meV per atom below the crystal."], "on_the_method": {"known_error": "This sort of defect wasn't checked systematically, but donors' levels deeper than 0.1 eV were 0.3 eV from measured ones on average, and anion vacancies' 0.5 eV."}}, "run_times": {"this_property": ["Our DFT code, r²SCAN single point (4 atoms, 192 k-points): 4 s on 4 vCPUs (Intel Xeon).", "Our DFT code, HSE06 single point with band energies (4 atoms, 108 k-points, bands at 1 k-point): 6 s on 16 vCPUs (Intel Xeon).", "Our DFT code, r²SCAN single point with band energies (4 atoms, 567 k-points, bands at 4 k-points): 5 s on 4 vCPUs (Intel Xeon).", "Our DFT code, r²SCAN DFPT Γ-point phonons, permittivity and Born charges with their ground state (4 atoms, 192 k-points, further k-points of its own for the field's response): 11 s on 4 vCPUs (AMD EPYC).", "pydefect, finite-size charge corrections, 21 runs: 1 to 3 s each on 4 vCPUs (AMD EPYC), summing to 41 s.", "Its runs, timed or not, include those on the perfect crystal, and the semilocal search for the defect's structures."]}}